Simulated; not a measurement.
{"formula": "RbNdSi(CN2)4", "space_group": "I-4", "property": "refractive index and optical absorption", "method": {"name": "r²SCAN by independent particles, moved to HSE06's gap, without excitons, local fields, phonons or spin–orbit coupling", "program": "our DFT code", "known_error": "We have no test with 4f electrons held in the core, and in our tests on 54 other crystals with direct gaps over 1.2 eV, it missed the refractive index measured below the gap by 3% on average."}, "notes": ["Local fields, which are strong in a molecule or a molecular ion, would lower the index most along its bonds, and can halve the birefringence. The 4f electrons of Nd are held in the core, so every transition from or to them is missing, and the real crystal can absorb light below these onsets.", "Coordinates of k are in the reciprocal axes of the conventional cell.", "The remaining notes are on the crystal's structure and ground state.", "Nd is calculated as trivalent, with its 4f electrons held in the core, so their moment and levels are left out. Its PAW file is pslibrary's, regenerated with an added f projector that was set by agreement with VASP.", "The gap in r²SCAN is usually too narrow, but the 4f levels that are left out, above all Pr's and Tb's, can really lie inside a wide gap, and make the real one narrower still."], "values": {"refractive_index_at_long_wavelengths": 1.78, "electronic_permittivity": 3.19, "refractive_index_at_589_nm": 1.82, "refractive_index_at_589_nm_by_polarisation": {"across c": 1.9, "along c": 1.64}, "birefringence_at_long_wavelengths": 0.239, "birefringence_at_589_nm": 0.261, "abbe_number": 31, "onset_of_direct_absorption_at_1_per_μm_eV": 5.55, "onset_above_band_gap_eV": 0.09, "onset_of_direct_absorption_at_10_per_μm_eV": 5.6, "direct_absorption_at_589_nm_per_μm": 0, "efficiency_of_an_ideal_solar_cell_0.5_μm_thick_by_direct_absorption_percent": 0.0}, "structure": {"cell": {"a": 8.476, "c": 6.755}, "sites": [["Rb", "2a", 0, 0, 0], ["Nd", "2c", 0, 0.5, 0.25], ["Si", "2d", 0, 0.5, 0.75], ["C", "8g", 0.194, 0.2776, 0.6282], ["N", "8g", 0.0954, 0.6222, 0.9127], ["N", "8g", 0.1603, 0.7355, 0.3379]], "relaxed_in": "r²SCAN", "starting_structure": "a calculated one from the Open Quantum Materials Database"}, "ground_state": {"method": "r²SCAN", "program": "our DFT code", "energy_above_hull_meV_per_atom": 20, "magnetic_order_without_4f_moments": "none"}, "notes_on_the_results": {"notes": ["Every transition is moved up by 0.84 eV, which makes the least direct gap 5.55 eV, as in HSE06. The band gap in HSE06 is 5.46 eV, and without phonons nothing is absorbed between the two.", "The transition across r²SCAN's least direct gap, at the zone-boundary point k = (0.5, 0, 0.5), is allowed: its Kane energy 2|p|²/m is 1.24 eV, as a mean over polarisations (1.9 across c and 0.00 along c).", "The polarisations' onsets lie close together: their spread, from where one reaches 1 per μm to where all do, is 0.07 eV.", "Up to 13 eV, the mean ε₂, smoothed by 0.1 eV, has peaks of 3.4 at 6.2 eV, 4.9 at 7.4 eV and 2.1 at 11.8 eV.", "The onsets share the error of HSE06's gap. In our tests on crystals other than halides to which it gave 4 to 6 eV, HSE06 missed 14 measured band gaps by 0.4 eV on average, nearly always too narrow, and 28 edges of absorption by as much, either way."]}, "run_times": {"this_property": ["Our DFT code, HSE06 single point with band energies (15 atoms, 3×3×3 k-mesh, bands at 6 k-points): 61 s on 16 vCPUs (Intel Xeon).", "Our DFT code, r²SCAN single point with independent-particle optics (15 atoms, 4×4×4 k-mesh, 95 bands, k·p interpolation between the k-points): 62 s on 4 vCPUs (Intel Xeon).", "Our DFT code, r²SCAN single point with independent-particle optics (15 atoms, 4×4×4 k-mesh, 1 k-point for the optics, 36 empty bands): 15 s on 4 vCPUs (Intel Xeon).", "Together these used 21 vCPU-minutes."]}}